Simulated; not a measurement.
{"formula": "Ca2Ru2SnSi", "space_group": "P4mm", "property": "orbital make-up of the electronic states", "method": {"name": "r²SCAN, with Löwdin's projections of the states", "program": "our DFT code", "known_error": "In our tests on 61 crystals, our DFT code and VASP agreed within 0.05 eV on a centre and 1 point on a share nine times in ten, but another choice of orbitals often changes a share by 10 to 60% of itself, and typically moves a centre by 0.1 eV, or by 0.3 for an early metal's d and 0.7 for a metal's p."}, "notes": ["Our DFT code projects the states on free atoms' orbitals, made orthogonal by Löwdin's method, and our own script averages over energy, so counts and shares are approximate.", "A shell's centre is the mean energy of the middle 80% of its filled states, over all its element's atoms, and its marks are the means around their 10% and 90% points. Its count includes its share of the bonds, so a formally empty shell has one too.", "Energies are from the Fermi level, and states are counted down to −12 eV, or −17 for Sn 5s, Sn 5p and Si 3p. A shell may have gaps between its marks, so its centre is a mean and needn't be a level. Weight in a distant band can pull a mark far out, and the centre too.", "Densities of states are of both spins, and are converged to about 5%, except beside narrow peaks and in dips. Those at the Fermi level are averaged over about 0.1 eV, so beside a steep edge they take in its tail.", "The rest of the states lies in shells that aren't named, such as most elements' outer s, or in no orbital, as between the atoms. Most metals' empty p shells aren't projected on, so their neighbours' counts and shares take in part of that weight.", "The empty d shell of Ca is projected on for the shares, and not for the counts.", "The d shell of Ca is wide enough to take in part of the neighbours' states, so its weight at the Fermi level can be too high.", "These states are calculated without spin–orbit coupling, which would split Sn 5p."], "structure": {"cell": {"a": 4.389, "c": 6.844}, "sites": [["Ca", "1a", 0, 0, 0], ["Ca", "1b", 0.5, 0.5, 0.3836], ["Ru", "2c", 0.5, 0, 0.7084], ["Sn", "1a", 0, 0, 0.4899], ["Si", "1b", 0.5, 0.5, 0.8489]], "relaxed_in": "r²SCAN", "starting_structure": "a calculated one from the Open Quantum Materials Database"}, "values": {"filled_shells": {"Ru 4d": {"electrons_per_atom": 7.7, "centre_eV": -2.0, "lower_mark_eV": -4.1, "upper_mark_eV": -0.6}, "Sn 5s": {"electrons_per_atom": 1.5, "centre_eV": -7.72, "lower_mark_eV": -8.5, "upper_mark_eV": -4.4}, "Sn 5p": {"electrons_per_atom": 3.2, "centre_eV": -2.61, "lower_mark_eV": -4.2, "upper_mark_eV": -0.7}, "Si 3p": {"electrons_per_atom": 3.0, "centre_eV": -3.02, "lower_mark_eV": -4.4, "upper_mark_eV": -0.8}}, "states_at_the_fermi_level_per_eV_per_atom": 0.34, "mean_states_per_eV_per_atom_in_ranges_from_the_fermi_level": {"−1.5 to 0 eV": 0.96, "−0.3 to 0 eV": 0.46, "0 to 0.3 eV": 0.24, "0 to 1.5 eV": 0.43}, "shares_at_the_fermi_level_percent": {"Ru 4d": 46, "Ca 3d": 16, "Sn 5p": 15, "Si 3p": 13, "the rest": 11}, "states_at_the_fermi_level_per_eV_per_atom_of_its_element": {"Ca 3d": 0.16, "Ru 4d": 0.47, "Sn 5s": 0.005, "Sn 5p": 0.3, "Si 3p": 0.26}}, "ground_state": {"method": "r²SCAN", "program": "our DFT code", "energy_above_hull_meV_per_atom": 70, "magnetic_order": "none"}, "notes_on_the_results": {"notes": ["Within 1.5 eV of the Fermi level the density of states, per eV and atom and averaged over about 0.1 eV, is highest (1.54) at −1.15 eV. It stays above half of that from −1.43 to −0.38 eV. Within 1.5 eV of the Fermi level it is lowest (0.23) at +0.25 eV."]}, "run_times": {"this_property": ["Our DFT code, r²SCAN single point with density of states, 2 runs (6 atoms, 320 k-points, 2,250-point k-mesh for the density of states): 50 s each on 4 vCPUs (AMD EPYC).", "Of these, the runs added for the analysis of the shells (methods run: r²SCAN) used 3.3 vCPU-minutes.", "Of these, the runs added for the analysis of the Fermi level (methods run: r²SCAN) used 3.3 vCPU-minutes.", "A calculation may also rest on runs that weren't added for it."]}}